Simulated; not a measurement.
{"formula": "BiNiRhO6", "space_group": "P4_2nm", "property": "Bader charges", "method": {"name": "r²SCAN+U (U = 2.4 eV on Ni), with Bader's analysis of the density", "program": "our DFT code", "known_error": "In our tests on over 100 crystals, our DFT code's and VASP's mean charges of an element differed by 0.01 e in the median, and by about 0.3 e at most, in perchlorates, where our DFT code's match a calculation with all the electrons."}, "notes": ["Sites are numbered by element in the order of the structure's list, and are given only where an element's atoms differ by 0.05 e or more.", "A Bader charge is not an oxidation state: in a salt it's usually smaller, and in an alloy it also counts how the atoms share the space.", "Our own script averages the atoms' charges, and gives any maximum of the density on a bond between two like atoms of a non-metal or metalloid to those atoms.", "The values leave out spin–orbit coupling.", "The remaining notes are on the crystal's structure and ground state.", "The magnetic orders were compared without spin–orbit coupling, which is strong on Rh, and can change which is lowest.", "r²SCAN+U can choose the wrong magnetic order, or give one to a crystal that really has none."], "caution": "The crystal's structure or ground state is in some doubt; see the notes after the results.", "values": {"mean_charges_e": {"Bi": 2.56, "Ni": 1.44, "Rh": 1.88, "O": -0.98}, "charges_of_unlike_sites_e": {"O1": -1.01, "O2": -0.95, "O3": -0.98}, "mean_basin_volumes_Å3": {"Bi": 13.0, "Ni": 8.5, "Rh": 10.3, "O": 11.9}}, "structure": {"cell": {"a": 4.659, "c": 9.504}, "sites": [["Bi", "2a", 0, 0, 0], ["Ni", "2a", 0, 0, 0.3312], ["Rh", "2a", 0, 0, 0.6675], ["O", "4c", 0.1818, 0.1818, 0.5024], ["O", "4c", 0.1952, 0.1952, 0.8199], ["O", "4c", 0.207, 0.207, 0.1712]], "relaxed_in": "r²SCAN+U (U = 2.4 eV on Ni)", "starting_structure": "a calculated one from the Alexandria database"}, "ground_state": {"method": "r²SCAN+U", "program": "our DFT code", "energy_above_hull_meV_per_atom": 55, "magnetic_order": "antiferromagnetic"}, "notes_on_the_results": {"notes": ["The remaining notes are on the crystal's structure and ground state.", "The ground state's band edges weren't searched for again with spin–orbit coupling, so its gap with that may be too wide.", "The crystal has moments on Rh, which has no U, and in our tests on such compounds the gap in r²SCAN+U was typically a third of HSE06's."]}, "run_times": {"this_property": ["Our DFT code, r²SCAN+U single point with Bader charges (36 atoms, 128 k-points, spin-polarised): 69 s on 16 vCPUs (AMD EPYC)."]}}